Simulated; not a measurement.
{"formula": "LaMg3Bi3", "space_group": "R-3", "property": "electric field gradients and quadrupole couplings", "method": {"name": "r²SCAN+rVV10", "program": "dft", "known_error": "In our tests on 74 crystals, 83 quadrupole couplings of various elements lay typically 10% from the measured ones, and within 25% four times in five, though small ones can be far off."}, "notes": ["The gradients are for atoms at rest. Vzz is the tensor's principal value of largest size. A coupling is the size of eQVzz/h, for the isotope's tabulated quadrupole moment Q (Stone, IAEA, INDC(NDS)-0833, 2021, and for Bi arXiv:2503.19488). The gradients are calculated with harder PAW data than usual, which can change the gradients at elements other than Bi by about a tenth.", "Spin–orbit coupling is left out, which can move the gradients at and beside Bi. In our tests it moved some heavy elements' by next to nothing, and Bi's in Bi₂Se₃ by over half.", "The remaining notes are on the crystal's structure and ground state.", "Without spin–orbit coupling, the gap in r²SCAN+rVV10 of a compound of Pb, Bi or Po can be far wider than the real one, as it is in PbTe and Bi₂Te₃.", "With spin–orbit coupling a gap in r²SCAN+rVV10 is usually too narrow, so it needn't be nearer the real one than the gap without."], "caution": "Some of these results are doubtful; see the notes after them.", "structure": {"cell": {"a": 8.25, "c": 22.95}, "sites": [["La", "6c", 0, 0, 0.1663], ["Mg", "18f", 0.0022, 0.3343, 0.6235], ["Bi", "18f", 0.0014, 0.3319, 0.42]], "relaxed_in": "r²SCAN+rVV10", "starting_structure": "a guess, made by putting other elements into another crystal's structure, and relaxing or resizing it with learned potentials"}, "values": {"sites": {"La": {"Vzz_1e21_V_per_m2": 0.3, "asymmetry": 0.0, "isotope": "139La", "quadrupole_coupling_size_MHz": 1.51, "highest_NQR_line_MHz": 0.324}, "Mg": {"Vzz_1e21_V_per_m2": -0.37, "asymmetry": 0.1, "isotope": "25Mg", "quadrupole_coupling_size_MHz": 1.76, "highest_NQR_line_MHz": 0.528}, "Bi": {"Vzz_1e21_V_per_m2": 13.8, "asymmetry": 0.8, "Vzz_axis": "at 84° to its shortest bond (to Mg)", "isotope": "209Bi", "quadrupole_coupling_size_MHz": 141, "highest_NQR_line_MHz": 22.2}}}, "ground_state": {"method": "r²SCAN+rVV10", "program": "dft", "energy_above_hull_meV_per_atom": 0, "magnetic_order": "none"}, "notes_on_the_results": {"notes": ["By Löwdin's projections, Bi's p orbital along the axis of Vzz holds 1.49 electrons, and the two across it 1.50 each on average. These counts move charge from anions to cations, so they compare only between sites with like neighbours, and to about 0.03 electron. In our tests an imbalance of under 0.2 electron followed the gradient poorly.", "Where the asymmetry is near 1, Vzz's sign and axis say little."]}, "run_times": {"this_property": ["r²SCAN+rVV10 single point with electric field gradients (14 atoms, 98 k-points, 800 eV cutoff): 32 s on 16 vCPUs (AMD EPYC).", "r²SCAN+rVV10 single point (14 atoms, 98 k-points): 17 s on 16 vCPUs (AMD EPYC).", "Together these used 13 vCPU-minutes."]}}